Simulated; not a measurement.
{"film": "amorphous SiO₂ of ordinary density, built by bond switching", "guest": "Cu", "method": "Plane-wave PAW DFT in our DFT code, at Γ, in fixed periodic cells with one added atom of the guest. Many starts were proposed by a learned potential, and r²SCAN found every structure here, with a cutoff of 330 eV, coarse grids and a held total spin. Energies are single points at those structures, with a free spin and the program's search for lower electronic states, in r²SCAN, r²SCAN+rVV10 and PBEsol at 570 eV, and in HSE06 and DD-PBE0 at 510 eV. (The cutoffs are smooth, and the program's warnings quote their upper ends, 10% higher.) Another method may prefer another site, spin or path than r²SCAN's. DD-PBE0 is PBE0 with 1/ε∞ of exact exchange, here 0.47. A full shell with a wide gap was tested for a magnetic state only in r²SCAN. There is no spin–orbit coupling, and no thermal or zero-point term. A cell's highest filled and lowest empty Kohn–Sham levels are given where they lie at the guest, shifted for its images, which can put them outside the gap.", "cells": "The film is modelled by 5 periodic cells, with no surface, which were chosen from 12 for a low energy and a wide gap. Each was built from chosen groups, with no dangling bond, by Wooten, Winer and Weaire's bond switching on our own rough springs, at a chosen 2.2 g/cm³, so its chemistry is assumed, and a deposited film has more defects. The learned potential PET-MAD-S 1.6 then relaxed each, with or without a brief anneal, and kept whichever of 50 or more local disturbances lowered it, and r²SCAN+rVV10 relaxed it to zero stress. This record uses 2 of them.", "check_against_measurements": "We found no measured energy of solution or charge level to check these against. Ten ions' bonds in silica, two silicate glasses and As₂Se₃ were a mean of 3.7% from those in X-ray absorption, and mostly too long, which missed our mark of 3%. The measured ions have compensating charges nearby, which these lack, and six are in a glass of another composition.", "known_errors": "Cells scatter by a median 0.14 eV, and in 10 trials another seed's first search moved the stablest energy by a mean of 0.15 eV (each about 6% of a typical one), and at worst by 0.65 eV. In cells four times as large, 9 energies at charge +1 moved by a mean of 0.02 eV (about 1%), 16 at +2 by 0.10 eV (2%), and 10 at higher charges by 0.25 eV (5%), and at worst by 0.53 eV. About a tenth of charged sites have a potential that is centred away from the guest, and can be further off. VASP's r²SCAN, at the same structures, differed from 21 energies of solution by a mean of 0.04 eV (1.5%). A search twice as hard found a site over 0.1 eV lower for 16 of 81 charges, and ended that much higher for 3. Real films have rarer and deeper sites, and other defects, than a few small cells do, and their density may differ.", "film_alone": {"atoms_in_a_cell": {"Si": 36, "O": 72}, "density_g_per_cm3": 2.27, "r²SCAN_permittivity_at_Γ_as_a_median_of_three_cells": {"static": 3.81, "optical": 2.13}, "gap_at_Γ_eV": {"r²SCAN": 6.45, "r²SCAN+rVV10": 6.32, "PBEsol": 5.72, "HSE06": 7.55, "DD-PBE0": 10.63}}, "definitions": "An energy of solution is that of moving one atom from its own crystal (fcc Cu, relaxed in each semilocal method on a dense mesh), or from the vacuum, to the lowest site found in a cell. Any electrons go to or from the middle of that method's gap. A real contact sets another Fermi level, and each eV higher adds the charge × 1 eV, so a negative energy needn't mean that the metal dissolves. A charge is the whole cell's, and needn't be the guest's oxidation state. Its images are corrected by Kumagai and Oba's scheme. Charges from −1 to +2 were tried. A learned potential relaxed over 100 starts in a cell, in its voids and its bonds, and at each charge r²SCAN relaxed the lowest few and some others. In cell 2 r²SCAN also started from low sites found there for Fe. The guest replaces no atom, so a slow reaction with the film could end lower. A charge has values only if r²SCAN leaves no loose electron, hole or spin in the film in at least half of the cells, though the film's own bonds may take up or give a pair of electrons. A level under 0 or over the gap lies in a band. Two of the film's atoms count as bonded up to 0.33 Å over their covalent radii's sum, unless both are Si, Ge, B or P and they share two or more N, O or C neighbours. A bond is listed as broken or made only if their distance also changes by over 0.5 Å, and a metal's contacts with metals, Si or Ge aren't listed.", "stablest_charge_at_mid-gap": {"r²SCAN": "+1", "r²SCAN+rVV10": "+1", "PBEsol": "+1", "HSE06": "+1", "DD-PBE0": "+1"}, "its_mean_energy_of_solution_eV": {"from_its_crystal": {"r²SCAN": 2.12, "r²SCAN+rVV10": 2.05, "PBEsol": 2.25}, "from_the_free_atom": {"r²SCAN": -1.78, "r²SCAN+rVV10": -2.09, "PBEsol": -1.83, "HSE06": -1.62, "DD-PBE0": -2.06}}, "references'_moments_μB": {"the_free_atom": 1.0}, "mean_charge_levels_over_the_valence_edge_eV": {"r²SCAN": {"+2/+1": 0.48, "+1/−1": 4.17}, "r²SCAN+rVV10": {"+2/+1": 0.5, "+1/−1": 4.16}, "PBEsol": {"+2/+1": 0.07, "+1/−1": 3.73}, "HSE06": {"+2/+1": 1.26, "+1/−1": 5.16}, "DD-PBE0": {"+2/+1": 3.44, "+1/−1": 7.28}}, "methods_agree_on": {"the_stablest_charge": true, "the_sign_from_its_crystal": true, "the_sign_from_the_free_atom": true}, "by_charge": {"−1": {"mean_from_its_crystal_eV": {"r²SCAN": 4.02, "r²SCAN+rVV10": 4.04, "PBEsol": 3.98}, "mean_from_the_free_atom_eV": {"r²SCAN": 0.12, "r²SCAN+rVV10": -0.1, "PBEsol": -0.09, "HSE06": 1.16, "DD-PBE0": 1.88}, "r²SCAN_lowest_sites": {"cell 1": {"from_its_crystal_eV": 3.98, "charge_correction_in_that_eV": 0.34, "film's_bonds_changed": {"broken": {"Si–O": 1}, "made": {"Si–O": 1}}, "neighbours_Å": "O 1.96, Si 2.16", "guest's_Bader_charge_e": 0.03, "cell's_moment_μB": 0, "highest_filled_level": {"over_the_film's_valence_edge_eV": 3.52, "share_on_the_guest": 0.75}, "atoms_within_3.6_Å_of_the_guest_xyz": "O -0.21 -1.78 -0.80; Si 0.03 2.16 0.17; Si -1.78 -2.12 -1.22; O -1.32 2.75 -0.55; O 1.33 2.72 -0.67; Si 1.10 -2.74 -1.14; O 2.35 -2.14 -0.33; O -2.78 -1.72 -0.04; O 0.22 2.95 1.62; O -2.11 -1.14 -2.43"}, "cell 2": {"from_its_crystal_eV": 4.05, "charge_correction_in_that_eV": 0.43, "film's_bonds_changed": {"broken": {"Si–O": 1}}, "neighbours_Å": "O 1.83, Si 2.13", "guest's_Bader_charge_e": 0.18, "cell's_moment_μB": 0, "highest_filled_level": {"over_the_film's_valence_edge_eV": 4.41, "share_on_the_guest": 0.68}, "atoms_within_3.6_Å_of_the_guest_xyz": "O -1.24 0.55 -1.23; Si 1.67 -1.21 0.51; O 1.92 1.80 0.14; Si -1.90 -0.63 -2.02; O 1.87 -2.21 -0.79; O -2.75 -0.86 1.12; O -1.40 -2.19 -1.96; O 3.17 -0.46 0.66; O -0.84 -1.86 2.61; O 1.62 -2.34 1.74; Si 3.19 1.13 0.90; Si 0.14 -2.95 1.93; O 0.09 3.41 -0.97"}}}, "0": {"mean_from_its_crystal_eV": {"r²SCAN": 3.4, "r²SCAN+rVV10": 3.38, "PBEsol": 3.57}, "mean_from_the_free_atom_eV": {"r²SCAN": -0.5, "r²SCAN+rVV10": -0.75, "PBEsol": -0.51, "HSE06": 0.1, "DD-PBE0": 0.2}, "r²SCAN_lowest_sites": {"cell 1": {"from_its_crystal_eV": 3.6, "film's_bonds_changed": "none", "neighbours_Å": "O 2.35, O 2.39", "guest's_Bader_charge_e": 0.11, "cell's_moment_μB": 1.0, "guest's_Hirshfeld_moment_μB": 0.66, "highest_filled_level": {"over_the_film's_valence_edge_eV": 4.35, "share_on_the_guest": 0.69}, "lowest_empty_level": {"over_the_film's_valence_edge_eV": 5.64, "share_on_the_guest": 0.52}, "atoms_within_3.6_Å_of_the_guest_xyz": "O 0.44 -0.99 -2.08; O -2.15 0.82 -0.66; Si -3.01 -0.26 -1.55; Si 1.92 -1.68 -2.28; O 2.75 1.99 0.47; Si -2.86 1.95 0.27; O 2.27 -2.49 -0.94; Si -0.69 -1.24 -3.23; O -0.05 -3.54 -0.12; O -2.07 -0.52 -2.85; O 0.57 3.28 1.38"}, "cell 2": {"from_its_crystal_eV": 3.19, "film's_bonds_changed": {"broken": {"Si–O": 1}}, "neighbours_Å": "O 1.77, O 2.01, Si 2.23", "guest's_Bader_charge_e": 0.58, "cell's_moment_μB": 1.0, "guest's_Hirshfeld_moment_μB": 0.48, "highest_filled_level": {"over_the_film's_valence_edge_eV": 2.84, "share_on_the_guest": 0.4}, "lowest_empty_level": {"over_the_film's_valence_edge_eV": 4.09, "share_on_the_guest": 0.49}, "atoms_within_3.6_Å_of_the_guest_xyz": "O -1.38 -0.32 -1.07; O 1.53 1.29 0.22; Si 1.39 -1.68 0.48; O -0.26 2.84 -0.93; O 1.35 -2.60 -0.85; O 2.86 -0.94 0.61; Si 1.30 2.74 -0.52; Si 2.88 0.65 0.93; Si -2.22 -1.27 -1.99; O 1.20 -2.75 1.70; O -1.54 2.94 1.33"}}}, "+1": {"mean_from_its_crystal_eV": {"r²SCAN": 2.12, "r²SCAN+rVV10": 2.05, "PBEsol": 2.25}, "mean_from_the_free_atom_eV": {"r²SCAN": -1.78, "r²SCAN+rVV10": -2.09, "PBEsol": -1.83, "HSE06": -1.62, "DD-PBE0": -2.06}, "r²SCAN_lowest_sites": {"cell 1": {"from_its_crystal_eV": 2.14, "charge_correction_in_that_eV": 0.41, "film's_bonds_changed": "none", "neighbours_Å": "O 1.92, O 1.93, O 2.22", "guest's_Bader_charge_e": 0.75, "cell's_moment_μB": 0, "highest_filled_level": {"over_the_film's_valence_edge_eV": 1.49, "share_on_the_guest": 0.88}, "atoms_within_3.6_Å_of_the_guest_xyz": "O 0.52 -0.41 -1.81; O 0.10 1.54 1.16; O -1.94 -0.70 0.82; O -0.49 -2.59 -0.93; Si -2.89 0.45 0.12; Si 0.13 -1.96 -2.25; Si 0.70 0.94 -2.77; O -2.62 0.46 -1.46; Si 1.58 1.93 1.79; Si -1.14 2.68 1.07; O -2.48 1.88 0.73; O -0.65 1.83 -2.59; O 2.78 1.55 0.80; O 1.91 1.83 -2.21; Si -2.40 -2.22 1.24; O -1.02 -3.04 1.49; Si -0.06 -3.54 0.30"}, "cell 2": {"from_its_crystal_eV": 2.09, "charge_correction_in_that_eV": 0.41, "film's_bonds_changed": "none", "neighbours_Å": "O 1.93, O 1.94", "guest's_Bader_charge_e": 0.75, "cell's_moment_μB": 0, "highest_filled_level": {"over_the_film's_valence_edge_eV": 1.05, "share_on_the_guest": 0.88}, "atoms_within_3.6_Å_of_the_guest_xyz": "O -0.33 0.92 1.67; O 0.65 -0.85 -1.61; O 2.60 -0.45 0.00; O -2.56 0.19 0.89; Si 2.27 -0.47 -1.59; Si -1.85 0.50 2.28; Si 0.91 1.44 2.63; Si -0.17 -1.15 -3.04; O 2.02 0.30 2.61; O -2.80 -1.46 -1.13; O 2.32 0.92 -2.40; O -1.08 0.14 -3.32"}}}, "+2": {"mean_from_its_crystal_eV": {"r²SCAN": 4.86, "r²SCAN+rVV10": 4.7, "PBEsol": 5.03}, "mean_from_the_free_atom_eV": {"r²SCAN": 0.96, "r²SCAN+rVV10": 0.57, "PBEsol": 0.96, "HSE06": 0.9, "DD-PBE0": -0.19}, "r²SCAN_lowest_sites": {"cell 1": {"from_its_crystal_eV": 4.72, "charge_correction_in_that_eV": 1.63, "film's_bonds_changed": "none", "neighbours_Å": "O 1.97, O 1.97, O 1.98, O 1.99", "guest's_Bader_charge_e": 1.27, "cell's_moment_μB": 1.0, "guest's_Hirshfeld_moment_μB": 0.69, "lowest_empty_level": {"over_the_film's_valence_edge_eV": -0.64, "share_on_the_guest": 0.69}, "atoms_within_3.6_Å_of_the_guest_xyz": "O -1.72 -0.32 0.90; O 0.80 0.04 -1.80; O 0.35 1.78 0.80; O -0.08 -1.87 -0.68; Si 0.42 -1.54 -2.22; O -2.30 0.70 -1.46; Si -2.69 0.81 0.10; Si 0.22 -3.12 0.39; O -0.77 -2.65 1.57; Si -2.19 -1.89 1.34; O -2.25 2.27 0.57; Si 1.75 2.16 1.68; Si -0.87 3.00 0.96; Si 0.92 1.35 -2.84; O -0.44 2.19 -2.61; O 1.78 -2.92 0.69"}, "cell 2": {"from_its_crystal_eV": 5.0, "charge_correction_in_that_eV": 1.65, "film's_bonds_changed": "none", "neighbours_Å": "O 1.94, O 1.96, O 1.97, O 2.04, O 2.33", "guest's_Bader_charge_e": 1.27, "cell's_moment_μB": 1.0, "guest's_Hirshfeld_moment_μB": 0.69, "lowest_empty_level": {"over_the_film's_valence_edge_eV": -0.41, "share_on_the_guest": 0.68}, "atoms_within_3.6_Å_of_the_guest_xyz": "O -1.57 -1.09 0.32; O 1.79 0.75 -0.29; O -1.15 1.52 -0.50; O 0.79 -1.72 0.75; O 0.20 0.53 -2.25; Si -0.71 -2.08 1.34; Si 1.80 0.76 -1.99; Si -0.91 1.71 -2.14; Si 2.79 0.85 1.11; Si -1.63 2.74 0.52; O -0.85 -1.46 2.79; O -1.86 1.99 1.92; Si -3.24 -0.85 0.07; Si 2.41 -2.12 1.12; O 2.00 1.60 2.30; O 3.02 -0.69 1.55"}}}}, "run_times": ["the guest's starting places, by geometry alone, 2 runs: 9 to 11 s each on 4 vCPUs (AMD EPYC).", "relaxations with a learned potential, and not DFT, 16 runs (109 atoms): 7 to 24 s each on one shared H100.", "relaxations at each charge, in r²SCAN at the searches' cutoff, in our DFT code, 2 runs (109 atoms): 64 to 84 s each on one H200.", "relaxations at each charge, in r²SCAN at the searches' cutoff, in our DFT code, 6 runs (109 atoms): 53 to 498 s each on 4 vCPUs (AMD EPYC 9755, Intel Xeon).", "single points in r²SCAN, then r²SCAN+rVV10, then PBEsol, with the search for lower states, in our DFT code, 10 runs (108 to 109 atoms): 51 to 184 s each on 8 vCPUs (AMD EPYC, AMD EPYC 9755, Intel Xeon).", "single points in HSE06, then DD-PBE0, with the search for lower states, in our DFT code, 8 runs (108 to 109 atoms): 14 to 25 s each on one H200.", "relaxations of the film with the guest taken out, in r²SCAN at the searches' cutoff, in our DFT code, 4 runs (108 atoms): 101 to 296 s each on 4 vCPUs (AMD EPYC 9755, Intel Xeon).", "single points in HSE06, then DD-PBE0, with the search for lower states, in our DFT code, 2 runs (109 atoms): 15 to 31 s each on one H100.", "the free atom in r²SCAN, in our DFT code (1 atoms): 21 s on 8 vCPUs (AMD EPYC).", "the free atom in r²SCAN+rVV10, in our DFT code (1 atoms): 31 s on 8 vCPUs (AMD EPYC).", "the free atom in PBEsol, in our DFT code (1 atoms): 10 s on 8 vCPUs (AMD EPYC).", "the free atom in HSE06, in our DFT code (1 atoms): 35 s on 8 vCPUs (AMD EPYC).", "the free atom in DD-PBE0, in our DFT code (1 atoms): 60 s on 8 vCPUs (AMD EPYC).", "the guest's own crystal, relaxed in r²SCAN, in our DFT code (1 atoms): 8 s on 8 vCPUs (AMD EPYC).", "the guest's own crystal, relaxed in r²SCAN+rVV10, in our DFT code (1 atoms): 10 s on 8 vCPUs (AMD EPYC).", "the guest's own crystal, relaxed in PBEsol, in our DFT code (1 atoms): 7 s on 8 vCPUs (AMD EPYC)."]}